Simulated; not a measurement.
{"formula": "Ti3V2O9", "space_group": "C2/c", "property": "phonon spectrum", "method": {"name": "harmonic phonons by finite displacements in r²SCAN+U", "program": "The DFT code for the forces and phonopy 4.13 for the interpolation, with our own scripts for the force constants and sums", "known_error": "In our tests of r²SCAN on magnetic insulators, mostly with a U, the highest optical frequency at Γ, without any longitudinal shift, was typically 1% from the measured one and at worst 35% (17 crystals), and the entropy, which lacks the spins' part, up to 22% too low (4)."}, "notes": ["The force constants are from frozen waves at 6 distinct wavevectors, on a superlattice that is at least 10 Å across.", "The LO–TO splitting is from Born charges and ε∞ found by perturbation theory with PBEsol+U, on the crystal as relaxed in PBEsol+U, with a U of 2.4 eV on V, so the longitudinal modes and the highest frequency are less sure than the rest.", "The sums over the modes are given whether or not the crystal survives to each temperature, and leave out anharmonicity, thermal expansion and the spins' part.", "An instability between the calculated wavevectors could be missed, as could a weak one to a uniform strain.", "The Debye temperature is that of a Debye spectrum with the same mean frequency, and can lie far from the usual one, which rests on the sound waves.", "The dispersion's lines are in the reciprocal axes of the conventional cell, and run from Γ up to the wave that doubles the primitive cell. A point with * is interpolated, which is least sure for the lowest branches, and can make a real mode imaginary. At ζ = 0 the longitudinal modes have their shift for that direction.", "Wavevectors q are in the reciprocal axes of the conventional cell.", "The remaining notes are on the crystal's structure and ground state.", "In our tests on oxides, the gap in r²SCAN with a U missed measured ones by 0.5 eV on average, and was about as often too wide as too narrow.", "r²SCAN+U can choose the wrong magnetic order, or give one to a crystal that really has none."], "values": {"has_imaginary_modes": false, "highest_frequency_cm-1": 806, "optical_frequencies_at_gamma_cm-1": [83, 118, 120, 148, 164, 166, 171, 183, 202, 210, 211, 216, 219, 227, 229, 237, 246, 263, 264, 268, 274, 274, 275, 289, 295, 306, 307, 307, 312, 316, 319, 326, 333, 339, 352, 359, 360, 365, 373, 378, 379, 407, 416, 419, 423, 425, 429, 429, 434, 436, 441, 442, 442, 448, 452, 454, 465, 468, 473, 474, 488, 510, 510, 514, 527, 537, 539, 550, 557, 561, 562, 579, 620, 636, 643, 652, 671, 687, 723, 787, 801], "frequencies_at_zone_boundary_cm-1": {"q = (1, 0, 0)": [60, 77, 92, 94, 112, 115, 154, 166, 169, 170, 185, 191, 192, 196, 213, 219, 222, 232, 245, 248, 258, 259, 265, 278, 283, 284, 292, 300, 300, 304, 308, 318, 322, 331, 332, 336, 355, 355, 357, 363, 377, 382, 391, 394, 409, 410, 411, 415, 422, 429, 430, 435, 439, 441, 443, 449, 450, 455, 461, 469, 474, 490, 491, 492, 510, 512, 526, 532, 542, 547, 557, 575, 576, 577, 590, 613, 620, 657, 677, 677, 735, 786, 795, 801], "q = (1/2, 1/2, 0)": [90, 112, 129, 141, 147, 148, 154, 156, 166, 174, 179, 179, 186, 198, 198, 215, 221, 229, 234, 241, 247, 253, 262, 268, 274, 280, 291, 297, 303, 304, 318, 318, 326, 340, 346, 355, 356, 362, 365, 380, 382, 390, 392, 393, 402, 406, 409, 415, 419, 421, 431, 434, 437, 442, 448, 453, 460, 461, 461, 465, 482, 484, 485, 491, 495, 499, 504, 511, 516, 531, 540, 547, 552, 564, 617, 623, 659, 666, 696, 705, 751, 752, 756, 758], "q = (0, 0, 1/2)": [91, 91, 109, 109, 145, 145, 162, 162, 186, 186, 192, 192, 210, 210, 222, 222, 230, 230, 256, 256, 261, 261, 283, 283, 291, 291, 291, 291, 301, 301, 312, 312, 321, 321, 332, 332, 346, 346, 364, 364, 380, 380, 395, 395, 404, 404, 410, 410, 417, 417, 428, 428, 444, 444, 448, 448, 451, 451, 459, 459, 478, 478, 493, 493, 506, 506, 521, 521, 539, 539, 541, 541, 579, 579, 621, 621, 654, 654, 686, 686, 733, 733, 799, 799], "q = (1, 0, 1/2)": [99, 99, 121, 121, 144, 144, 153, 153, 183, 183, 200, 200, 216, 216, 221, 221, 245, 245, 250, 250, 256, 256, 274, 274, 280, 280, 302, 302, 307, 307, 316, 316, 326, 326, 331, 331, 344, 344, 365, 365, 385, 385, 396, 396, 406, 406, 411, 411, 416, 416, 432, 432, 438, 438, 447, 447, 460, 460, 466, 466, 471, 471, 490, 490, 504, 504, 524, 524, 533, 533, 549, 549, 587, 587, 600, 600, 656, 656, 679, 679, 747, 747, 803, 803], "q = (1/2, 1/2, 1/2)": [120, 120, 141, 149, 156, 159, 167, 171, 179, 182, 186, 191, 202, 202, 219, 220, 224, 237, 240, 260, 261, 267, 274, 276, 277, 283, 289, 292, 301, 311, 312, 321, 329, 334, 340, 347, 350, 351, 361, 364, 373, 376, 387, 392, 403, 408, 411, 415, 417, 428, 429, 431, 435, 440, 450, 456, 456, 463, 463, 470, 475, 478, 484, 487, 491, 495, 496, 515, 516, 521, 538, 541, 545, 556, 621, 636, 665, 677, 689, 693, 749, 754, 760, 763]}, "dispersion_cm-1": {"(ζ, 0, 0)": {"ζ = 0": [0, 0, 0, 83, 118, 121, 148, 164, 168, 171, 201, 202, 210, 211, 216, 219, 227, 236, 237, 250, 263, 264, 271, 274, 275, 275, 289, 306, 307, 307, 311, 312, 319, 326, 333, 339, 339, 352, 359, 365, 373, 378, 379, 400, 407, 416, 422, 423, 425, 429, 432, 434, 436, 441, 442, 442, 448, 454, 465, 468, 473, 475, 475, 510, 510, 514, 527, 537, 539, 550, 557, 558, 562, 579, 601, 636, 643, 652, 671, 678, 723, 766, 787, 801], "ζ = 1/2*": [38, 49, 82, 91, 116, 118, 130, 164, 168, 172, 194, 197, 202, 213, 215, 218, 228, 233, 239, 252, 252, 263, 272, 276, 279, 285, 291, 302, 306, 307, 309, 314, 321, 330, 332, 335, 343, 352, 359, 363, 375, 377, 386, 402, 407, 414, 416, 418, 423, 427, 431, 437, 438, 441, 442, 447, 449, 453, 464, 467, 472, 482, 483, 502, 512, 514, 527, 534, 542, 544, 557, 565, 571, 579, 602, 612, 635, 661, 671, 678, 730, 775, 792, 801], "ζ = 1": [60, 77, 92, 94, 112, 115, 154, 166, 169, 170, 185, 191, 192, 196, 213, 219, 222, 232, 245, 248, 258, 259, 265, 278, 283, 284, 292, 300, 300, 304, 308, 318, 322, 331, 332, 336, 355, 355, 357, 363, 377, 382, 391, 394, 409, 410, 411, 415, 422, 429, 430, 435, 439, 441, 443, 449, 450, 455, 461, 469, 474, 490, 491, 492, 510, 512, 526, 532, 542, 547, 557, 575, 576, 577, 590, 613, 620, 657, 677, 677, 735, 786, 795, 801]}, "(0, ζ, 0)": {"ζ = 0": [0, 0, 0, 83, 120, 122, 148, 164, 166, 171, 183, 202, 211, 216, 219, 220, 229, 232, 237, 246, 264, 264, 268, 275, 275, 275, 295, 305, 307, 307, 312, 316, 319, 326, 326, 339, 349, 352, 360, 365, 369, 373, 379, 395, 416, 419, 423, 425, 429, 429, 434, 436, 438, 441, 442, 448, 451, 452, 463, 468, 472, 475, 488, 505, 510, 514, 520, 537, 537, 550, 557, 561, 562, 579, 620, 636, 643, 650, 667, 687, 699, 723, 787, 801], "ζ = 1/2*": [90, 113, 129, 141, 146, 150, 152, 163, 165, 174, 177, 179, 184, 197, 199, 219, 221, 226, 230, 244, 245, 257, 264, 267, 270, 278, 287, 301, 302, 305, 320, 324, 325, 341, 346, 352, 355, 357, 368, 376, 382, 391, 391, 395, 401, 405, 411, 417, 418, 424, 432, 435, 436, 437, 451, 452, 459, 460, 461, 466, 480, 483, 490, 490, 497, 501, 504, 506, 517, 530, 541, 549, 550, 564, 611, 632, 658, 663, 697, 705, 750, 754, 756, 757], "ζ = 1": [60, 77, 92, 94, 112, 115, 154, 166, 169, 170, 185, 191, 192, 196, 213, 219, 222, 232, 245, 248, 258, 259, 265, 278, 283, 284, 292, 300, 300, 304, 308, 318, 322, 331, 332, 336, 355, 355, 357, 363, 377, 382, 391, 394, 409, 410, 411, 415, 422, 429, 430, 435, 439, 441, 443, 449, 450, 455, 461, 469, 474, 490, 491, 492, 510, 512, 526, 532, 542, 547, 557, 575, 576, 577, 590, 613, 620, 657, 677, 677, 735, 786, 795, 801]}, "(0, 0, ζ)": {"ζ = 0": [0, 0, 0, 89, 118, 146, 148, 164, 166, 171, 184, 202, 210, 211, 216, 219, 227, 232, 237, 253, 263, 264, 274, 275, 275, 289, 294, 305, 306, 307, 311, 312, 319, 324, 326, 333, 339, 352, 359, 365, 373, 378, 379, 379, 407, 416, 420, 423, 425, 429, 432, 434, 441, 442, 442, 448, 450, 454, 465, 468, 473, 475, 483, 510, 510, 514, 527, 537, 539, 550, 557, 560, 562, 579, 618, 636, 643, 652, 671, 675, 719, 723, 787, 801], "ζ = 1/4*": [49, 59, 100, 114, 126, 143, 144, 164, 166, 183, 196, 199, 209, 212, 216, 217, 227, 238, 246, 254, 257, 265, 268, 270, 288, 292, 296, 300, 301, 306, 306, 315, 322, 325, 329, 335, 344, 350, 357, 365, 374, 384, 384, 400, 400, 412, 415, 418, 420, 425, 427, 432, 433, 442, 446, 446, 452, 456, 462, 466, 467, 481, 488, 505, 510, 510, 513, 532, 542, 544, 546, 555, 569, 580, 623, 626, 645, 656, 678, 681, 728, 729, 789, 804], "ζ = 1/2": [91, 91, 109, 109, 145, 145, 162, 162, 186, 186, 192, 192, 210, 210, 222, 222, 230, 230, 256, 256, 261, 261, 283, 283, 291, 291, 291, 291, 301, 301, 312, 312, 321, 321, 332, 332, 346, 346, 364, 364, 380, 380, 395, 395, 404, 404, 410, 410, 417, 417, 428, 428, 444, 444, 448, 448, 451, 451, 459, 459, 478, 478, 493, 493, 506, 506, 521, 521, 539, 539, 541, 541, 579, 579, 621, 621, 654, 654, 686, 686, 733, 733, 799, 799]}}, "density_of_states": {"bin_width_cm-1": 50, "percent_of_modes": [0, 1, 5, 8, 9, 9, 10, 10, 13, 12, 8, 3, 3, 4, 3, 2, 0]}, "mean_frequency_cm-1": 387, "mean_frequency_by_element_cm-1": {"Ti": 288, "V": 283, "O": 444}, "debye_temperature_of_the_mean_frequency_K": 743, "widest_gap_cm-1": 0, "zero_point_energy_meV_per_atom": 72.0, "vibrational_free_energy_meV_per_atom": {"50 K": 72, "100 K": 71, "200 K": 65, "298 K": 52, "600 K": -22, "1000 K": -175}, "vibrational_entropy_J_per_K_mol_atoms": {"50 K": 0.4, "100 K": 2.6, "200 K": 9.2, "298 K": 15.8, "600 K": 30.5, "1000 K": 42.6}, "isochoric_heat_capacity_J_per_K_mol_atoms": {"50 K": 1.3, "100 K": 5.6, "200 K": 14.0, "298 K": 18.5, "600 K": 23.0, "1000 K": 24.2}, "isochoric_specific_heat_at_298_K_J_per_g_K": 0.665, "mean_on_site_force_constant_N_per_m": {"Ti": 295, "V": 288, "O": 208}, "rms_displacement_along_one_axis_at_298_K_Å": {"Ti": 0.067, "V": 0.059, "O": 0.07}, "rms_displacement_along_one_axis_at_0_K_Å": {"Ti": 0.04, "V": 0.038, "O": 0.053}, "rms_displacement_by_axis_at_298_K_Å": {"Ti": {"a": 0.069, "b": 0.063, "c": 0.069}, "V": {"a": 0.057, "b": 0.06, "c": 0.061}, "O": {"a": 0.07, "b": 0.068, "c": 0.072}}}, "structure": {"cell": {"a": 16.96, "b": 5.032, "c": 7.075, "beta": 105.66}, "sites": [["Ti", "4a", 0, 0, 0], ["Ti", "8f", 0.2156, 0.0027, 0.076], ["V", "8f", 0.0749, 0.5004, 0.3953], ["O", "4e", 0, 0.8206, 0.25], ["O", "8f", 0.0442, 0.3402, 0.1261], ["O", "8f", 0.1082, 0.1436, 0.521], ["O", "8f", 0.1767, 0.33, 0.9332], ["O", "8f", 0.2263, 0.1734, 0.3209]], "relaxed_in": "r²SCAN+U (U = 1.4 eV on Ti and 1 eV on V)", "starting_structure": "a calculated one from the Open Quantum Materials Database"}, "ground_state": {"method": "r²SCAN+U", "program": "dft", "energy_above_hull_meV_per_atom": 14, "magnetic_order": "antiferromagnetic"}, "notes_on_the_results": {"notes": ["The optical frequencies at Γ are without the shift of the longitudinal modes, which takes none above the highest.", "The zone's boundary is listed only where a wave doubles the cell. The softest mode there has 52% of its kinetic energy on Ti, 29% on V and 18% on O, and moves the atoms mostly along c. Ti moves furthest.", "The spectrum has no gap wider than 6 cm⁻¹.", "The forces are those of its calculated antiferromagnetic order at 0 K."]}, "run_times": {"this_property": ["r²SCAN+U single point, 199 runs (spin-polarised): from 50 s (28 atoms, 96 k-points) to 3.5 min (56 atoms, 48 k-points) on 16 vCPUs, summing to 7.1 h.", "PBEsol+U single point, 2 runs (28 atoms, 36 k-points, spin-polarised): 33 to 36 s each on 4 vCPUs (AMD EPYC).", "PBEsol+U single point (28 atoms, 144 k-points, spin-polarised): 38 s on 16 vCPUs (AMD EPYC).", "PBEsol+U search for the lowest filling of the orbitals (28 atoms, 9 k-points, spin-polarised, light settings): 73 s on 4 vCPUs (AMD EPYC).", "PBEsol+U relaxation (28 atoms, 36 k-points, spin-polarised, 6 steps): 29 s on 16 vCPUs (AMD EPYC).", "PBEsol+U single point with band energies, 3 runs (28 atoms, 144 k-points, spin-polarised): from 40 s (bands at 30 k-points) to 69 s (bands at 86 k-points) on 16 vCPUs (AMD EPYC), summing to 2.6 min.", "PBEsol+U DFPT permittivity and Born charges with their ground state (28 atoms, 100 k-points, further k-points of its own for the field's response, spin-polarised): 3.5 min on 16 vCPUs (AMD EPYC).", "phonopy, phonon spectrum and thermal properties from given force constants (28 atoms): 13 s on 4 vCPUs (AMD EPYC).", "phonopy, phonon density of states from given force constants (28 atoms): 7 s on 4 vCPUs (AMD EPYC).", "phonopy, phonon dispersion from given force constants (28 atoms): 2 s on 4 vCPUs (AMD EPYC).", "Together these used 115 vCPU-hours."]}}